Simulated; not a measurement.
{"material": "amorphous Al₀.₈Hf₀.₂O₁.₆ on GaN", "family": "amorphous insulators on GaN and silicon carbide", "design": {"channel": "GaN", "host": "Al", "guest": "Hf", "share": 0.2, "nitrogen": 0}, "what": "one periodic stack of amorphous Al₀.₈Hf₀.₂O₁.₆ and GaN(0001), with two interfaces", "formula": "Al36Ga120Hf9H18N120O81", "method": "Quenched from the melt with the learned potential PET-MAD, and partly relaxed in r²SCAN with the channel's inner planes held. The barriers use this stack's line-up, HSE06 edges for the channel, and dielectric-dependent PBE0 edges for the vibrating glass. The channel is two mirrored halves, whose backs are capped with hydrogen and face each other across a gap.", "check_against_measurements": {"summary": "Barriers for holes were compared with 18 photoemission values from three groups, mostly of simple oxides on GaN. A change of insulator within one group's values was 0.63 eV off, against 1.03 eV for predicting no change, but among the metal oxides alone it was hardly better than predicting no change. Barriers for electrons failed the same check (1.6 eV off, no better than no change), and oxynitrides, the interface's own dipole and the other properties are unchecked.", "properties": {"barrier for holes": {"bar": "missed, with an error in a change of 0.63 eV, where 0.5 was allowed and predicting no change gives 1.03", "least_change_taken_as_resolved": "0.65 eV"}}, "failed": {"barrier for electrons": "an error in a change of 1.63 eV, against a bar of 0.50 and 1.60 for predicting no change"}}, "known_limit": "Against 12 measured cases on GaN and SiC, ten of this method's conduction edges were within about 0.8 eV, as often high as low. MgO's was about 3 eV too low, and that of an oxide of Al and Ti 1.5 eV too high. So a change in the barrier for electrons between insulators was no better than predicting none.", "caveats": ["By our own rule, a cell is partly crystallised if its cations' strongest Bragg peak is over half a perfect crystal's. Glassy ones have 0.15 to 0.4 of it, and some lie between.", "The hybrid's gaps of these glasses can miss those of real films by about 2 eV either way. Silica's is 9.9 eV against a measured 8.9 (Afanas'ev and Stesmans, 2000), and MgO's barriers on GaN are 2.3 eV for holes and 0.1 for electrons, against a measured 1.2 and 2.8 (Supardan and colleagues, 2019)."], "against_photoemission": "This very pair wasn't compared. In the check's Al₂O₃ on GaN, the insulator's conduction edge over the channel's valence edge is 0.13 eV above the median of 3 series of measurements (whose values span 0.8 eV), and the barrier for holes is within 0.1 eV of the median of 2 series of measurements (whose values span 0.8 eV). This design may miss by another amount.", "quench_ps": 13.8, "partly_crystallised": false, "strongest_bragg_peak_of_the_cations": 0.237, "barriers_ev": {"electrons": 2.741, "holes": 1.181}, "r2scan_gap_at_one_k_point_ev": 2.093, "largest_force_left_ev_angstrom": 0.121, "structure_from_learned_potential": {"lattice_angstrom": [[9.567, 5.524, 0.0], [-9.567, 5.524, 0.0], [0.0, 0.0, 45.821]], "sites_fractional": [["Ga", 0.9976, 0.5048, 0.6131], ["Ga", 0.171, 0.8338, 0.611], ["Ga", 0.9996, 0.0066, 0.6144], ["Ga", 0.1682, 0.3323, 0.6103], ["Ga", 0.3313, 0.6625, 0.6111], ["Ga", 0.3277, 0.1623, 0.6101], ["Ga", 0.4981, 0.5021, 0.6107], ["Ga", 0.6705, 0.8318, 0.6153], ["Ga", 0.5021, 0.0049, 0.6105], ["Ga", 0.6731, 0.341, 0.611], ["Ga", 0.834, 0.6692, 0.6112], ["Ga", 0.8301, 0.1651, 0.6111], ["N", 0.166, 0.6655, 0.5974], ["N", 0.3349, 0.9999, 0.5966], ["N", 0.163, 0.1642, 0.5968], ["N", 0.3323, 0.4993, 0.5963], ["N", 0.5023, 0.8341, 0.6009], ["N", 0.4991, 0.3324, 0.5997], ["N", 0.6666, 0.6684, 0.5977], ["N", 0.8319, 0.9989, 0.5987], ["N", 0.6677, 0.1708, 0.5971], ["N", 0.8358, 0.5048, 0.5967], ["N", 0.0035, 0.8397, 0.6005], ["N", 0.9987, 0.3353, 0.6002], ["Ga", 0.1663, 0.6661, 0.5553], ["Ga", 0.3335, 0.9997, 0.5547], ["Ga", 0.1654, 0.1656, 0.5549], ["Ga", 0.3333, 0.5, 0.5546], ["Ga", 0.5011, 0.8332, 0.5564], ["Ga", 0.5001, 0.3333, 0.5558], ["Ga", 0.6668, 0.6676, 0.5555], ["Ga", 0.8331, 0.999, 0.556], ["Ga", 0.6669, 0.1673, 0.555], ["Ga", 0.8341, 0.5009, 0.5549], ["Ga", 0.0006, 0.8349, 0.5564], ["Ga", 0.9998, 0.3341, 0.5561], ["N", 0.0, 0.5, 0.5417], ["N", 0.1667, 0.8333, 0.5417], ["N", 0.0, 0.0, 0.5417], ["N", 0.1667, 0.3333, 0.5417], ["N", 0.3333, 0.6667, 0.5417], ["N", 0.3333, 0.1667, 0.5417], ["N", 0.5, 0.5, 0.5417], ["N", 0.6667, 0.8333, 0.5417], ["N", 0.5, 0.0, 0.5417], ["N", 0.6667, 0.3333, 0.5417], ["N", 0.8333, 0.6667, 0.5417], ["N", 0.8333, 0.1667, 0.5417], ["Ga", 0.0, 0.5, 0.499], ["Ga", 0.1667, 0.8333, 0.499], ["Ga", 0.0, 0.0, 0.499], ["Ga", 0.1667, 0.3333, 0.499], ["Ga", 0.3333, 0.6667, 0.499], ["Ga", 0.3333, 0.1667, 0.499], ["Ga", 0.5, 0.5, 0.499], ["Ga", 0.6667, 0.8333, 0.499], ["Ga", 0.5, 0.0, 0.499], ["Ga", 0.6667, 0.3333, 0.499], ["Ga", 0.8333, 0.6667, 0.499], ["Ga", 0.8333, 0.1667, 0.499], ["N", 0.1667, 0.6667, 0.485], ["N", 0.3333, 1.0, 0.485], ["N", 0.1667, 0.1667, 0.485], ["N", 0.3333, 0.5, 0.485], ["N", 0.5, 0.8333, 0.485], ["N", 0.5, 0.3333, 0.485], ["N", 0.6667, 0.6667, 0.485], ["N", 0.8333, 1.0, 0.485], ["N", 0.6667, 0.1667, 0.485], ["N", 0.8333, 0.5, 0.485], ["N", 0.0, 0.8333, 0.485], ["N", 1.0, 0.3333, 0.485], ["Ga", 0.1667, 0.6667, 0.4423], ["Ga", 0.3333, 1.0, 0.4423], ["Ga", 0.1667, 0.1667, 0.4423], ["Ga", 0.3333, 0.5, 0.4423], ["Ga", 0.5, 0.8333, 0.4423], ["Ga", 0.5, 0.3333, 0.4423], ["Ga", 0.6667, 0.6667, 0.4423], ["Ga", 0.8333, 1.0, 0.4423], ["Ga", 0.6667, 0.1667, 0.4423], ["Ga", 0.8333, 0.5, 0.4423], ["Ga", 0.0, 0.8333, 0.4423], ["Ga", 1.0, 0.3333, 0.4423], ["N", 0.0, 0.5, 0.4283], ["N", 0.1667, 0.8333, 0.4283], ["N", 0.0, 0.0, 0.4283], ["N", 0.1667, 0.3333, 0.4283], ["N", 0.3333, 0.6667, 0.4283], ["N", 0.3333, 0.1667, 0.4283], ["N", 0.5, 0.5, 0.4283], ["N", 0.6667, 0.8333, 0.4283], ["N", 0.5, 0.0, 0.4283], ["N", 0.6667, 0.3333, 0.4283], ["N", 0.8333, 0.6667, 0.4283], ["N", 0.8333, 0.1667, 0.4283], ["Ga", 0.0, 0.5, 0.3856], ["Ga", 0.1667, 0.8333, 0.3856], ["Ga", 0.0, 0.0, 0.3856], ["Ga", 0.1667, 0.3333, 0.3856], ["Ga", 0.3333, 0.6667, 0.3856], ["Ga", 0.3333, 0.1667, 0.3856], ["Ga", 0.5, 0.5, 0.3856], ["Ga", 0.6667, 0.8333, 0.3856], ["Ga", 0.5, 0.0, 0.3856], ["Ga", 0.6667, 0.3333, 0.3856], ["Ga", 0.8333, 0.6667, 0.3856], ["Ga", 0.8333, 0.1667, 0.3856], ["N", 0.1667, 0.6667, 0.3716], ["N", 0.3333, 1.0, 0.3716], ["N", 0.1667, 0.1667, 0.3716], ["N", 0.3333, 0.5, 0.3716], ["N", 0.5, 0.8333, 0.3716], ["N", 0.5, 0.3333, 0.3716], ["N", 0.6667, 0.6667, 0.3716], ["N", 0.8333, 1.0, 0.3716], ["N", 0.6667, 0.1667, 0.3716], ["N", 0.8333, 0.5, 0.3716], ["N", 0.0, 0.8333, 0.3716], ["N", 1.0, 0.3333, 0.3716], ["H", 0.3333, 1.0, 0.3494], ["H", 0.1667, 0.1667, 0.3494], ["H", 0.3333, 0.5, 0.3494], ["H", 0.5, 0.8333, 0.3494], ["H", 0.6667, 0.6667, 0.3494], ["H", 0.6667, 0.1667, 0.3494], ["H", 0.8333, 0.5, 0.3494], ["H", 0.0, 0.8333, 0.3494], ["H", 1.0, 0.3333, 0.3494], ["Ga", 0.9945, 0.4998, 0.9992], ["Ga", 0.1735, 0.8346, 0.9996], ["Ga", 0.0109, 0.0038, 0.001], ["Ga", 0.1699, 0.3399, 0.9983], ["Ga", 0.3293, 0.6647, 0.0026], ["Ga", 0.3409, 0.1723, 0.0014], ["Ga", 0.5036, 0.4996, 0.9972], ["Ga", 0.6776, 0.8361, 0.9997], ["Ga", 0.5044, 0.001, 0.9997], ["Ga", 0.6713, 0.3498, 0.0022], ["Ga", 0.8368, 0.6681, 1.0], ["Ga", 0.8348, 0.1707, 0.9996], ["N", 0.1617, 0.6655, 0.0144], ["N", 0.339, 0.0026, 0.0141], ["N", 0.1723, 0.1736, 0.0133], ["N", 0.3369, 0.5015, 0.014], ["N", 0.5061, 0.8335, 0.0135], ["N", 0.4984, 0.3365, 0.0157], ["N", 0.6683, 0.6676, 0.0127], ["N", 0.8412, 0.0063, 0.0135], ["N", 0.6681, 0.1737, 0.0126], ["N", 0.8388, 0.5083, 0.0166], ["N", 0.0063, 0.8355, 0.0142], ["N", 0.0005, 0.3353, 0.013], ["Ga", 0.1649, 0.6663, 0.0569], ["Ga", 0.334, 0.0002, 0.0567], ["Ga", 0.1676, 0.1683, 0.0564], ["Ga", 0.3342, 0.4994, 0.0563], ["Ga", 0.5012, 0.8333, 0.0565], ["Ga", 0.4995, 0.3342, 0.0574], ["Ga", 0.6662, 0.6658, 0.056], ["Ga", 0.8345, 0.0011, 0.0566], ["Ga", 0.6668, 0.1678, 0.0563], ["Ga", 0.8347, 0.5016, 0.0577], ["Ga", 0.0008, 0.8329, 0.0566], ["Ga", 0.0005, 0.3341, 0.0561], ["N", 0.0, 0.5, 0.0706], ["N", 0.1667, 0.8333, 0.0706], ["N", 0.0, 0.0, 0.0706], ["N", 0.1667, 0.3333, 0.0706], ["N", 0.3333, 0.6667, 0.0706], ["N", 0.3333, 0.1667, 0.0706], ["N", 0.5, 0.5, 0.0706], ["N", 0.6667, 0.8333, 0.0706], ["N", 0.5, 0.0, 0.0706], ["N", 0.6667, 0.3333, 0.0706], ["N", 0.8333, 0.6667, 0.0706], ["N", 0.8333, 0.1667, 0.0706], ["Ga", 0.0, 0.5, 0.1134], ["Ga", 0.1667, 0.8333, 0.1134], ["Ga", 0.0, 0.0, 0.1134], ["Ga", 0.1667, 0.3333, 0.1134], ["Ga", 0.3333, 0.6667, 0.1134], ["Ga", 0.3333, 0.1667, 0.1134], ["Ga", 0.5, 0.5, 0.1134], ["Ga", 0.6667, 0.8333, 0.1134], ["Ga", 0.5, 0.0, 0.1134], ["Ga", 0.6667, 0.3333, 0.1134], ["Ga", 0.8333, 0.6667, 0.1134], ["Ga", 0.8333, 0.1667, 0.1134], ["N", 0.1667, 0.6667, 0.1273], ["N", 0.3333, 1.0, 0.1273], ["N", 0.1667, 0.1667, 0.1273], ["N", 0.3333, 0.5, 0.1273], ["N", 0.5, 0.8333, 0.1273], ["N", 0.5, 0.3333, 0.1273], ["N", 0.6667, 0.6667, 0.1273], ["N", 0.8333, 1.0, 0.1273], ["N", 0.6667, 0.1667, 0.1273], ["N", 0.8333, 0.5, 0.1273], ["N", 0.0, 0.8333, 0.1273], ["N", 1.0, 0.3333, 0.1273], ["Ga", 0.1667, 0.6667, 0.17], ["Ga", 0.3333, 1.0, 0.17], ["Ga", 0.1667, 0.1667, 0.17], ["Ga", 0.3333, 0.5, 0.17], ["Ga", 0.5, 0.8333, 0.17], ["Ga", 0.5, 0.3333, 0.17], ["Ga", 0.6667, 0.6667, 0.17], ["Ga", 0.8333, 1.0, 0.17], ["Ga", 0.6667, 0.1667, 0.17], ["Ga", 0.8333, 0.5, 0.17], ["Ga", 0.0, 0.8333, 0.17], ["Ga", 1.0, 0.3333, 0.17], ["N", 0.0, 0.5, 0.184], ["N", 0.1667, 0.8333, 0.184], ["N", 0.0, 0.0, 0.184], ["N", 0.1667, 0.3333, 0.184], ["N", 0.3333, 0.6667, 0.184], ["N", 0.3333, 0.1667, 0.184], ["N", 0.5, 0.5, 0.184], ["N", 0.6667, 0.8333, 0.184], ["N", 0.5, 0.0, 0.184], ["N", 0.6667, 0.3333, 0.184], ["N", 0.8333, 0.6667, 0.184], ["N", 0.8333, 0.1667, 0.184], ["Ga", 0.0, 0.5, 0.2267], ["Ga", 0.1667, 0.8333, 0.2267], ["Ga", 0.0, 0.0, 0.2267], ["Ga", 0.1667, 0.3333, 0.2267], ["Ga", 0.3333, 0.6667, 0.2267], ["Ga", 0.3333, 0.1667, 0.2267], ["Ga", 0.5, 0.5, 0.2267], ["Ga", 0.6667, 0.8333, 0.2267], ["Ga", 0.5, 0.0, 0.2267], ["Ga", 0.6667, 0.3333, 0.2267], ["Ga", 0.8333, 0.6667, 0.2267], ["Ga", 0.8333, 0.1667, 0.2267], ["N", 0.1667, 0.6667, 0.2407], ["N", 0.3333, 1.0, 0.2407], ["N", 0.1667, 0.1667, 0.2407], ["N", 0.3333, 0.5, 0.2407], ["N", 0.5, 0.8333, 0.2407], ["N", 0.5, 0.3333, 0.2407], ["N", 0.6667, 0.6667, 0.2407], ["N", 0.8333, 1.0, 0.2407], ["N", 0.6667, 0.1667, 0.2407], ["N", 0.8333, 0.5, 0.2407], ["N", 0.0, 0.8333, 0.2407], ["N", 1.0, 0.3333, 0.2407], ["H", 0.3333, 1.0, 0.263], ["H", 0.1667, 0.1667, 0.263], ["H", 0.3333, 0.5, 0.263], ["H", 0.5, 0.8333, 0.263], ["H", 0.6667, 0.6667, 0.263], ["H", 0.6667, 0.1667, 0.263], ["H", 0.8333, 0.5, 0.263], ["H", 0.0, 0.8333, 0.263], ["H", 1.0, 0.3333, 0.263], ["O", 0.3847, 0.0511, 0.8607], ["Al", 0.6771, 0.9821, 0.9446], ["Hf", 0.4399, 0.145, 0.7772], ["O", 0.1355, 0.0623, 0.703], ["Al", 0.727, 0.0402, 0.8723], ["O", 0.3511, 0.8482, 0.9043], ["O", 0.5856, 0.7828, 0.7534], ["O", 0.0946, 0.4245, 0.8026], ["O", 0.0771, 0.64, 0.8105], ["O", 0.9759, 0.7443, 0.7041], ["O", 0.4331, 0.3187, 0.8965], ["O", 0.4787, 0.6552, 0.8764], ["O", 0.4501, 0.4816, 0.9574], ["Al", 0.7432, 0.3508, 0.8512], ["Al", 0.2584, 0.9187, 0.8845], ["Hf", 0.5146, 0.8567, 0.7814], ["Al", 0.6663, 0.1873, 0.6649], ["O", 0.1597, 0.1058, 0.8591], ["Al", 0.0175, 0.5186, 0.8911], ["Hf", 0.8201, 0.3022, 0.7332], ["O", 0.5539, 0.6211, 0.7028], ["Al", 0.2121, 0.0127, 0.9468], ["O", 0.2608, 0.466, 0.9092], ["O", 0.0998, 0.7899, 0.8712], ["O", 0.3779, 0.0334, 0.7024], ["O", 0.8305, 0.3469, 0.8184], ["O", 0.6914, 0.1774, 0.8631], ["Al", 0.359, 0.8154, 0.9433], ["O", 0.4836, 0.2993, 0.7355], ["O", 0.676, 0.28, 0.764], ["Al", 0.1095, 0.0937, 0.7653], ["Al", 0.1055, 0.32, 0.9236], ["Al", 0.5276, 0.0505, 0.8457], ["O", 0.5027, 0.0579, 0.6503], ["O", 0.4926, 0.5355, 0.6501], ["O", 0.9116, 0.4628, 0.9622], ["O", 0.8031, 0.1571, 0.9576], ["O", 0.9397, 0.6037, 0.9113], ["O", 0.1221, 0.2465, 0.7502], ["Al", 0.3495, 0.5548, 0.9424], ["Al", 0.0995, 0.3416, 0.7218], ["Al", 0.1741, 0.6629, 0.6667], ["O", 0.0287, 0.1254, 0.7965], ["O", 0.6691, 0.9694, 0.9071], ["O", 0.5699, 0.086, 0.8079], ["Al", 0.5246, 0.0143, 0.7158], ["Hf", 0.3599, 0.2343, 0.8522], ["Al", 0.9311, 0.7252, 0.8848], ["O", 0.3583, 0.2914, 0.6899], ["O", 0.2827, 0.6508, 0.9634], ["O", 0.5176, 0.9615, 0.9598], ["O", 0.823, 0.8837, 0.7102], ["Hf", 0.5872, 0.5336, 0.8759], ["O", 0.4676, 0.7351, 0.9293], ["O", 0.9994, 0.0601, 0.6546], ["O", 0.2681, 0.11, 0.7546], ["Al", 0.5174, 0.4261, 0.7088], ["Hf", 0.5151, 0.3491, 0.9351], ["O", 0.725, 0.3521, 0.6505], ["O", 0.6953, 0.3274, 0.9268], ["Al", 0.8313, 0.5187, 0.6732], ["O", 0.2346, 0.4419, 0.6999], ["O", 0.5006, 0.9962, 0.7532], ["O", 0.2829, 0.954, 0.794], ["O", 0.9078, 0.4834, 0.8614], ["Al", 0.8376, 0.3138, 0.9392], ["O", 0.6936, 0.9093, 0.8052], ["Al", 0.3328, 0.9966, 0.6654], ["Al", 0.0409, 0.6462, 0.7205], ["Al", 0.1466, 0.5828, 0.779], ["Al", 0.3025, 0.5131, 0.8715], ["O", 0.2688, 0.0968, 0.6484], ["O", 0.6136, 0.9286, 0.7011], ["O", 0.3561, 0.1722, 0.9599], ["O", 0.7072, 0.8251, 0.6552], ["O", 0.0002, 0.5527, 0.6527], ["O", 0.289, 0.6122, 0.6504], ["Al", 0.6319, 0.7907, 0.7183], ["Al", 0.0293, 0.2786, 0.7794], ["O", 0.5499, 0.9141, 0.8589], ["Hf", 0.8788, 0.9627, 0.8199], ["O", 0.2112, 0.0147, 0.9092], ["O", 0.776, 0.6698, 0.865], ["O", 0.3276, 0.695, 0.7829], ["O", 0.4094, 0.2343, 0.8099], ["Al", 0.8866, 0.8571, 0.9435], ["O", 0.0469, 0.9848, 0.9612], ["O", 0.2321, 0.8696, 0.9594], ["O", 0.6637, 0.1849, 0.7033], ["O", 0.7458, 0.8785, 0.9591], ["O", 0.662, 0.5409, 0.9167], ["O", 0.6719, 0.4961, 0.6892], ["O", 0.1923, 0.6822, 0.703], ["O", 0.9332, 0.8682, 0.9061], ["Al", 0.4974, 0.8116, 0.8933], ["O", 0.6619, 0.446, 0.9698], ["O", 0.0431, 0.4259, 0.748], ["O", 0.9572, 0.841, 0.8148], ["O", 0.807, 0.6437, 0.6504], ["O", 0.2117, 0.3234, 0.6486], ["O", 0.2259, 0.8306, 0.6501], ["O", 0.0462, 0.1543, 0.9132], ["Al", 0.7344, 0.2185, 0.7931], ["O", 0.9755, 0.3669, 0.9133], ["Al", 0.9894, 0.8936, 0.718], ["Al", 0.3253, 0.1609, 0.7181], ["Al", 0.1871, 0.1734, 0.6698], ["Hf", 0.8316, 0.0255, 0.6805], ["O", 0.8667, 0.0311, 0.8588], ["Al", 0.0712, 0.0418, 0.8922], ["Hf", 0.0892, 0.8113, 0.7913], ["O", 0.3668, 0.4204, 0.8523], ["O", 0.146, 0.5206, 0.8637], ["O", 0.9273, 0.2099, 0.707], ["O", 0.0756, 0.678, 0.7578], ["O", 0.6026, 0.3786, 0.8534], ["O", 0.8916, 0.4758, 0.7083], ["Al", 0.8049, 0.5351, 0.9401], ["Al", 0.0192, 0.4855, 0.831], ["O", 0.778, 0.1297, 0.6508], ["Al", 0.6589, 0.6393, 0.6692], ["Al", 0.3239, 0.4843, 0.6677], ["O", 0.0129, 0.914, 0.7565], ["O", 0.1692, 0.3716, 0.9592], ["O", 0.8631, 0.7005, 0.9595], ["O", 0.8485, 0.195, 0.7704]]}, "structure_after_r2scan": {"lattice_angstrom": [[9.567, 5.524, 0.0], [-9.567, 5.524, 0.0], [0.0, 0.0, 45.821]], "sites_fractional": [["Ga", 0.996, 0.5027, 0.6136], ["Ga", 0.17, 0.8317, 0.6114], ["Ga", 0.9985, 0.0042, 0.6146], ["Ga", 0.1668, 0.3297, 0.6109], ["Ga", 0.3298, 0.6598, 0.6117], ["Ga", 0.3269, 0.1601, 0.6104], ["Ga", 0.4964, 0.4995, 0.611], ["Ga", 0.6689, 0.8286, 0.6154], ["Ga", 0.501, 0.0029, 0.6108], ["Ga", 0.6724, 0.3386, 0.6117], ["Ga", 0.8319, 0.6661, 0.6117], ["Ga", 0.8285, 0.1622, 0.6117], ["N", 0.1651, 0.6636, 0.5977], ["N", 0.3338, 0.9977, 0.5967], ["N", 0.1624, 0.1624, 0.5969], ["N", 0.3307, 0.497, 0.5965], ["N", 0.5008, 0.8319, 0.6009], ["N", 0.4985, 0.3304, 0.5998], ["N", 0.665, 0.6656, 0.5976], ["N", 0.8308, 0.9967, 0.5989], ["N", 0.6668, 0.1688, 0.5973], ["N", 0.8345, 0.5024, 0.597], ["N", 0.0022, 0.8369, 0.6006], ["N", 0.9975, 0.3331, 0.6005], ["Ga", 0.1662, 0.6659, 0.5556], ["Ga", 0.3334, 0.9995, 0.5549], ["Ga", 0.1654, 0.1656, 0.5552], ["Ga", 0.3331, 0.4997, 0.5549], ["Ga", 0.5008, 0.8329, 0.5567], ["Ga", 0.5001, 0.3331, 0.5561], ["Ga", 0.6666, 0.6672, 0.5557], ["Ga", 0.833, 0.9989, 0.5562], ["Ga", 0.6668, 0.1672, 0.5552], ["Ga", 0.834, 0.5006, 0.5552], ["Ga", 0.0004, 0.8346, 0.5566], ["Ga", 0.9996, 0.3339, 0.5565], ["N", 0.0, 0.5, 0.5417], ["N", 0.1667, 0.8333, 0.5417], ["N", 0.0, 0.0, 0.5417], ["N", 0.1667, 0.3333, 0.5417], ["N", 0.3333, 0.6667, 0.5417], ["N", 0.3333, 0.1667, 0.5417], ["N", 0.5, 0.5, 0.5417], ["N", 0.6667, 0.8333, 0.5417], ["N", 0.5, 0.0, 0.5417], ["N", 0.6667, 0.3333, 0.5417], ["N", 0.8333, 0.6667, 0.5417], ["N", 0.8333, 0.1667, 0.5417], ["Ga", 0.0, 0.5, 0.499], ["Ga", 0.1667, 0.8333, 0.499], ["Ga", 0.0, 0.0, 0.499], ["Ga", 0.1667, 0.3333, 0.499], ["Ga", 0.3333, 0.6667, 0.499], ["Ga", 0.3333, 0.1667, 0.499], ["Ga", 0.5, 0.5, 0.499], ["Ga", 0.6667, 0.8333, 0.499], ["Ga", 0.5, 0.0, 0.499], ["Ga", 0.6667, 0.3333, 0.499], ["Ga", 0.8333, 0.6667, 0.499], ["Ga", 0.8333, 0.1667, 0.499], ["N", 0.1667, 0.6667, 0.485], ["N", 0.3333, 1.0, 0.485], ["N", 0.1667, 0.1667, 0.485], ["N", 0.3333, 0.5, 0.485], ["N", 0.5, 0.8333, 0.485], ["N", 0.5, 0.3333, 0.485], ["N", 0.6667, 0.6667, 0.485], ["N", 0.8333, 1.0, 0.485], ["N", 0.6667, 0.1667, 0.485], ["N", 0.8333, 0.5, 0.485], ["N", 0.0, 0.8333, 0.485], ["N", 1.0, 0.3333, 0.485], ["Ga", 0.1667, 0.6667, 0.4423], ["Ga", 0.3333, 1.0, 0.4423], ["Ga", 0.1667, 0.1667, 0.4423], ["Ga", 0.3333, 0.5, 0.4423], ["Ga", 0.5, 0.8333, 0.4423], ["Ga", 0.5, 0.3333, 0.4423], ["Ga", 0.6667, 0.6667, 0.4423], ["Ga", 0.8333, 1.0, 0.4423], ["Ga", 0.6667, 0.1667, 0.4423], ["Ga", 0.8333, 0.5, 0.4423], ["Ga", 0.0, 0.8333, 0.4423], ["Ga", 1.0, 0.3333, 0.4423], ["N", 0.0, 0.5, 0.4283], ["N", 0.1667, 0.8333, 0.4283], ["N", 0.0, 0.0, 0.4283], ["N", 0.1667, 0.3333, 0.4283], ["N", 0.3333, 0.6667, 0.4283], ["N", 0.3333, 0.1667, 0.4283], ["N", 0.5, 0.5, 0.4283], ["N", 0.6667, 0.8333, 0.4283], ["N", 0.5, 0.0, 0.4283], ["N", 0.6667, 0.3333, 0.4283], ["N", 0.8333, 0.6667, 0.4283], ["N", 0.8333, 0.1667, 0.4283], ["Ga", 0.0, 0.5, 0.3856], ["Ga", 0.1667, 0.8333, 0.3856], ["Ga", 0.0, 0.0, 0.3856], ["Ga", 0.1667, 0.3333, 0.3856], ["Ga", 0.3333, 0.6667, 0.3856], ["Ga", 0.3333, 0.1667, 0.3856], ["Ga", 0.5, 0.5, 0.3856], ["Ga", 0.6667, 0.8333, 0.3856], ["Ga", 0.5, 0.0, 0.3856], ["Ga", 0.6667, 0.3333, 0.3856], ["Ga", 0.8333, 0.6667, 0.3856], ["Ga", 0.8333, 0.1667, 0.3856], ["N", 0.1667, 0.6667, 0.3716], ["N", 0.3333, 1.0, 0.3716], ["N", 0.1667, 0.1667, 0.3716], ["N", 0.3333, 0.5, 0.3716], ["N", 0.5, 0.8333, 0.3716], ["N", 0.5, 0.3333, 0.3716], ["N", 0.6667, 0.6667, 0.3716], ["N", 0.8333, 1.0, 0.3716], ["N", 0.6667, 0.1667, 0.3716], ["N", 0.8333, 0.5, 0.3716], ["N", 0.0, 0.8333, 0.3716], ["N", 1.0, 0.3333, 0.3716], ["H", 0.3333, 1.0, 0.3494], ["H", 0.1667, 0.1667, 0.3494], ["H", 0.3333, 0.5, 0.3494], ["H", 0.5, 0.8333, 0.3494], ["H", 0.6667, 0.6667, 0.3494], ["H", 0.6667, 0.1667, 0.3494], ["H", 0.8333, 0.5, 0.3494], ["H", 0.0, 0.8333, 0.3494], ["H", 1.0, 0.3333, 0.3494], ["Ga", 0.9925, 0.498, 0.9992], ["Ga", 0.1723, 0.8318, 0.9998], ["Ga", 0.0091, 0.0022, 0.0006], ["Ga", 0.1688, 0.3386, 0.998], ["Ga", 0.3285, 0.6621, 0.0028], ["Ga", 0.3386, 0.169, 0.0013], ["Ga", 0.5031, 0.4956, 0.997], ["Ga", 0.6758, 0.8348, 0.9998], ["Ga", 0.5033, 0.9991, 0.9996], ["Ga", 0.67, 0.3474, 0.0021], ["Ga", 0.8353, 0.6669, 0.0003], ["Ga", 0.8349, 0.1704, 0.9989], ["N", 0.1607, 0.6635, 0.0146], ["N", 0.3381, 0.0002, 0.0142], ["N", 0.1706, 0.1717, 0.0131], ["N", 0.336, 0.4991, 0.0141], ["N", 0.5049, 0.8321, 0.0137], ["N", 0.4962, 0.3326, 0.0159], ["N", 0.6667, 0.6661, 0.0128], ["N", 0.8402, 0.0056, 0.0133], ["N", 0.6677, 0.172, 0.0123], ["N", 0.8369, 0.5068, 0.0167], ["N", 0.0056, 0.8342, 0.0142], ["N", 0.9997, 0.3342, 0.013], ["Ga", 0.1645, 0.666, 0.0569], ["Ga", 0.334, 0.0, 0.0567], ["Ga", 0.1674, 0.1682, 0.0562], ["Ga", 0.3339, 0.4989, 0.0562], ["Ga", 0.501, 0.8331, 0.0565], ["Ga", 0.4991, 0.3338, 0.0573], ["Ga", 0.6658, 0.6656, 0.056], ["Ga", 0.8345, 0.0012, 0.0564], ["Ga", 0.6667, 0.1676, 0.056], ["Ga", 0.8345, 0.5015, 0.0577], ["Ga", 0.0007, 0.8328, 0.0566], ["Ga", 0.0003, 0.3338, 0.0559], ["N", 0.0, 0.5, 0.0706], ["N", 0.1667, 0.8333, 0.0706], ["N", 0.0, 0.0, 0.0706], ["N", 0.1667, 0.3333, 0.0706], ["N", 0.3333, 0.6667, 0.0706], ["N", 0.3333, 0.1667, 0.0706], ["N", 0.5, 0.5, 0.0706], ["N", 0.6667, 0.8333, 0.0706], ["N", 0.5, 0.0, 0.0706], ["N", 0.6667, 0.3333, 0.0706], ["N", 0.8333, 0.6667, 0.0706], ["N", 0.8333, 0.1667, 0.0706], ["Ga", 0.0, 0.5, 0.1134], ["Ga", 0.1667, 0.8333, 0.1134], ["Ga", 0.0, 0.0, 0.1134], ["Ga", 0.1667, 0.3333, 0.1134], ["Ga", 0.3333, 0.6667, 0.1134], ["Ga", 0.3333, 0.1667, 0.1134], ["Ga", 0.5, 0.5, 0.1134], ["Ga", 0.6667, 0.8333, 0.1134], ["Ga", 0.5, 0.0, 0.1134], ["Ga", 0.6667, 0.3333, 0.1134], ["Ga", 0.8333, 0.6667, 0.1134], ["Ga", 0.8333, 0.1667, 0.1134], ["N", 0.1667, 0.6667, 0.1273], ["N", 0.3333, 1.0, 0.1273], ["N", 0.1667, 0.1667, 0.1273], ["N", 0.3333, 0.5, 0.1273], ["N", 0.5, 0.8333, 0.1273], ["N", 0.5, 0.3333, 0.1273], ["N", 0.6667, 0.6667, 0.1273], ["N", 0.8333, 1.0, 0.1273], ["N", 0.6667, 0.1667, 0.1273], ["N", 0.8333, 0.5, 0.1273], ["N", 0.0, 0.8333, 0.1273], ["N", 1.0, 0.3333, 0.1273], ["Ga", 0.1667, 0.6667, 0.17], ["Ga", 0.3333, 1.0, 0.17], ["Ga", 0.1667, 0.1667, 0.17], ["Ga", 0.3333, 0.5, 0.17], ["Ga", 0.5, 0.8333, 0.17], ["Ga", 0.5, 0.3333, 0.17], ["Ga", 0.6667, 0.6667, 0.17], ["Ga", 0.8333, 1.0, 0.17], ["Ga", 0.6667, 0.1667, 0.17], ["Ga", 0.8333, 0.5, 0.17], ["Ga", 0.0, 0.8333, 0.17], ["Ga", 1.0, 0.3333, 0.17], ["N", 0.0, 0.5, 0.184], ["N", 0.1667, 0.8333, 0.184], ["N", 0.0, 0.0, 0.184], ["N", 0.1667, 0.3333, 0.184], ["N", 0.3333, 0.6667, 0.184], ["N", 0.3333, 0.1667, 0.184], ["N", 0.5, 0.5, 0.184], ["N", 0.6667, 0.8333, 0.184], ["N", 0.5, 0.0, 0.184], ["N", 0.6667, 0.3333, 0.184], ["N", 0.8333, 0.6667, 0.184], ["N", 0.8333, 0.1667, 0.184], ["Ga", 0.0, 0.5, 0.2267], ["Ga", 0.1667, 0.8333, 0.2267], ["Ga", 0.0, 0.0, 0.2267], ["Ga", 0.1667, 0.3333, 0.2267], ["Ga", 0.3333, 0.6667, 0.2267], ["Ga", 0.3333, 0.1667, 0.2267], ["Ga", 0.5, 0.5, 0.2267], ["Ga", 0.6667, 0.8333, 0.2267], ["Ga", 0.5, 0.0, 0.2267], ["Ga", 0.6667, 0.3333, 0.2267], ["Ga", 0.8333, 0.6667, 0.2267], ["Ga", 0.8333, 0.1667, 0.2267], ["N", 0.1667, 0.6667, 0.2407], ["N", 0.3333, 1.0, 0.2407], ["N", 0.1667, 0.1667, 0.2407], ["N", 0.3333, 0.5, 0.2407], ["N", 0.5, 0.8333, 0.2407], ["N", 0.5, 0.3333, 0.2407], ["N", 0.6667, 0.6667, 0.2407], ["N", 0.8333, 1.0, 0.2407], ["N", 0.6667, 0.1667, 0.2407], ["N", 0.8333, 0.5, 0.2407], ["N", 0.0, 0.8333, 0.2407], ["N", 1.0, 0.3333, 0.2407], ["H", 0.3333, 1.0, 0.263], ["H", 0.1667, 0.1667, 0.263], ["H", 0.3333, 0.5, 0.263], ["H", 0.5, 0.8333, 0.263], ["H", 0.6667, 0.6667, 0.263], ["H", 0.6667, 0.1667, 0.263], ["H", 0.8333, 0.5, 0.263], ["H", 0.0, 0.8333, 0.263], ["H", 1.0, 0.3333, 0.263], ["O", 0.3688, 0.0279, 0.8607], ["Al", 0.6792, 0.9831, 0.9443], ["Hf", 0.4315, 0.1285, 0.7779], ["O", 0.1315, 0.0503, 0.7028], ["Al", 0.7182, 0.0277, 0.872], ["O", 0.3486, 0.8376, 0.9052], ["O", 0.5817, 0.773, 0.7536], ["O", 0.0877, 0.409, 0.8029], ["O", 0.069, 0.6246, 0.8107], ["O", 0.9671, 0.7279, 0.7032], ["O", 0.4222, 0.2978, 0.8967], ["O", 0.4734, 0.6433, 0.8761], ["O", 0.4409, 0.47, 0.958], ["Al", 0.7371, 0.3375, 0.8516], ["Al", 0.2493, 0.8982, 0.8855], ["Hf", 0.5079, 0.8422, 0.7819], ["Al", 0.6651, 0.1826, 0.6656], ["O", 0.1485, 0.088, 0.8591], ["Al", 0.0231, 0.538, 0.8896], ["Hf", 0.8146, 0.2909, 0.7341], ["O", 0.5453, 0.6118, 0.7028], ["Al", 0.2075, 0.0027, 0.9465], ["O", 0.2591, 0.4579, 0.909], ["O", 0.0911, 0.7451, 0.8767], ["O", 0.3762, 0.0272, 0.7028], ["O", 0.8231, 0.3289, 0.819], ["O", 0.679, 0.1628, 0.8636], ["Al", 0.3595, 0.8078, 0.9437], ["O", 0.4792, 0.2927, 0.7359], ["O", 0.6698, 0.2656, 0.7645], ["Al", 0.1018, 0.0784, 0.7653], ["Al", 0.0994, 0.3185, 0.923], ["Al", 0.5162, 0.0343, 0.846], ["O", 0.5013, 0.0546, 0.6505], ["O", 0.4874, 0.5278, 0.6504], ["O", 0.9037, 0.4578, 0.963], ["O", 0.8051, 0.1582, 0.9569], ["O", 0.9168, 0.5888, 0.9121], ["O", 0.1144, 0.2316, 0.7502], ["Al", 0.343, 0.5443, 0.9426], ["Al", 0.0938, 0.3292, 0.7221], ["Al", 0.1718, 0.6591, 0.667], ["O", 0.0202, 0.1088, 0.7963], ["O", 0.6652, 0.9592, 0.9071], ["O", 0.5619, 0.069, 0.8082], ["Al", 0.5209, 0.0048, 0.7163], ["Hf", 0.3503, 0.218, 0.853], ["Al", 0.9178, 0.7122, 0.8862], ["O", 0.3524, 0.2841, 0.6905], ["O", 0.2807, 0.6445, 0.9639], ["O", 0.5179, 0.9569, 0.9599], ["O", 0.818, 0.8712, 0.7098], ["Hf", 0.5795, 0.5211, 0.8755], ["O", 0.4641, 0.7237, 0.9297], ["O", 0.9964, 0.0526, 0.6547], ["O", 0.2628, 0.1, 0.7549], ["Al", 0.5127, 0.4191, 0.7093], ["Hf", 0.5071, 0.3379, 0.935], ["O", 0.723, 0.3475, 0.6511], ["O", 0.687, 0.3181, 0.9281], ["Al", 0.8296, 0.5165, 0.6744], ["O", 0.2282, 0.4344, 0.7006], ["O", 0.4948, 0.9824, 0.7535], ["O", 0.2743, 0.9369, 0.7936], ["O", 0.9016, 0.4705, 0.8614], ["Al", 0.8388, 0.3165, 0.9382], ["O", 0.6877, 0.8944, 0.806], ["Al", 0.3317, 0.9933, 0.6658], ["Al", 0.0358, 0.6337, 0.7205], ["Al", 0.1394, 0.5677, 0.7794], ["Al", 0.2965, 0.5029, 0.8712], ["O", 0.2684, 0.0938, 0.6485], ["O", 0.6102, 0.9198, 0.7012], ["O", 0.3499, 0.1624, 0.96], ["O", 0.7017, 0.8173, 0.6551], ["O", 0.9982, 0.5501, 0.653], ["O", 0.2862, 0.6072, 0.6508], ["Al", 0.6268, 0.7815, 0.7185], ["Al", 0.0218, 0.2631, 0.7796], ["O", 0.5417, 0.9003, 0.8594], ["Hf", 0.8725, 0.9478, 0.8206], ["O", 0.1993, 0.9966, 0.9089], ["O", 0.7681, 0.6608, 0.8651], ["O", 0.321, 0.6793, 0.7831], ["O", 0.4037, 0.2163, 0.8111], ["Al", 0.882, 0.852, 0.9435], ["O", 0.0437, 0.9779, 0.9609], ["O", 0.231, 0.863, 0.9598], ["O", 0.6599, 0.1749, 0.7039], ["O", 0.7446, 0.8777, 0.9593], ["O", 0.6478, 0.5298, 0.9169], ["O", 0.6684, 0.4908, 0.6901], ["O", 0.1897, 0.6773, 0.7033], ["O", 0.9262, 0.8605, 0.906], ["Al", 0.4932, 0.7988, 0.8937], ["O", 0.6534, 0.4413, 0.9702], ["O", 0.0355, 0.4106, 0.7485], ["O", 0.9527, 0.8267, 0.8155], ["O", 0.8003, 0.6359, 0.6505], ["O", 0.2074, 0.3177, 0.6493], ["O", 0.225, 0.8272, 0.6504], ["O", 0.0422, 0.1511, 0.9133], ["Al", 0.7265, 0.2019, 0.7936], ["O", 0.9794, 0.3771, 0.913], ["Al", 0.9846, 0.8804, 0.7172], ["Al", 0.322, 0.1535, 0.7187], ["Al", 0.1835, 0.1662, 0.6702], ["Hf", 0.8272, 0.0168, 0.6808], ["O", 0.8604, 0.0219, 0.8589], ["Al", 0.0633, 0.0355, 0.8925], ["Hf", 0.0801, 0.7946, 0.791], ["O", 0.358, 0.4046, 0.8528], ["O", 0.1447, 0.5155, 0.863], ["O", 0.9228, 0.1978, 0.7071], ["O", 0.0661, 0.6604, 0.7578], ["O", 0.5961, 0.3654, 0.854], ["O", 0.8875, 0.464, 0.7085], ["Al", 0.792, 0.5271, 0.9412], ["Al", 0.0129, 0.4698, 0.8314], ["O", 0.7751, 0.1235, 0.6512], ["Al", 0.6531, 0.6317, 0.6696], ["Al", 0.3197, 0.4782, 0.6686], ["O", 0.0087, 0.8989, 0.7557], ["O", 0.1633, 0.3678, 0.9589], ["O", 0.8542, 0.6953, 0.9598], ["O", 0.8408, 0.1796, 0.7705]]}, "definitions": "The barrier for holes is the channel's valence edge less the insulator's, and that for electrons is the insulator's conduction edge less the channel's. By our own rule, the glass's valence edge passes over one filled level for every 20 anions, which in oxides usually puts it 0.2 to 0.7 eV under the highest, and with nitrogen can put it further. Its conduction edge passes over up to as many empty levels that are spread over fewer than ten atoms.", "run_times": ["r²SCAN and HSE06 on the channel's crystal (4 atoms): 11 s on 16 vCPUs (Intel Xeon).", "melt, quench and vibrations of the glass with PET-MAD, 6 runs (117 atoms): 940 to 1,363 s each on 4 vCPUs (Intel Xeon).", "r²SCAN relaxation of the glass in the DFT code, 6 runs (117 atoms): 84 to 136 s each on 16 vCPUs (AMD EPYC).", "levels of the glass in the DFT code, once with HSE06 and twice with dielectric-dependent PBE0, 6 runs (117 atoms): 218 to 411 s each on 16 vCPUs (AMD EPYC).", "melt and quench of the insulator on the channel with PET-MAD, 10 runs (294 atoms): 1,161 to 2,501 s each on 16 vCPUs (AMD EPYC).", "r²SCAN relaxation of the stack in the DFT code, 10 runs (384 atoms): 288 to 586 s each on 16 vCPUs (AMD EPYC, Intel Xeon)."]}